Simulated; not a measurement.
{"formula": "TlCeF6", "space_group": "Fm-3m", "property": "refractive index and optical absorption", "method": {"name": "r²SCAN by independent particles, moved to HSE06's gap, without excitons, local fields, phonons or spin–orbit coupling", "program": "dft", "known_error": "We have no test on magnets, and in our tests on 54 other crystals with direct gaps over 1.2 eV, it missed the refractive index measured below the gap by 3% on average."}, "notes": ["The onsets share the error of HSE06's gap. We have no test on such magnets, and in our tests on 44 magnetic insulators of 3d metals HSE06 missed the measured gap by 0.7 eV on average.", "The remaining notes are on the crystal's structure and ground state.", "r²SCAN leaves the 4f electron of trivalent Ce at the Fermi level, which can make an insulator a metal. A partly filled 4f shell has several states in r²SCAN, and a calculation can end in one that is up to 0.1 eV per atom above the lowest.", "r²SCAN can choose the wrong magnetic order, or give one to a crystal that really has none."], "caution": "Some of these results are doubtful; see the notes after them.", "values": {"refractive_index_at_long_wavelengths": 1.98, "electronic_permittivity": 3.91, "refractive_index_at_589_nm": 4.2, "abbe_number": null, "onset_of_direct_absorption_at_1_per_μm_eV": 1.86, "onset_above_band_gap_eV": 0.77, "onset_of_direct_absorption_at_10_per_μm_eV": 1.92, "direct_absorption_at_589_nm_per_μm": 87, "efficiency_of_an_ideal_solar_cell_0.5_μm_thick_by_direct_absorption_percent": 10.6}, "structure": {"cell": {"a": 9.016}, "sites": [["Tl", "4a", 0, 0, 0], ["Ce", "4b", 0.5, 0.5, 0.5], ["F", "24e", 0.2574, 0, 0]], "relaxed_in": "r²SCAN", "starting_structure": "a calculated one from the Alexandria database"}, "ground_state": {"method": "r²SCAN", "program": "dft", "energy_above_hull_meV_per_atom": 157, "magnetic_order": "ferromagnetic"}, "notes_on_the_results": {"notes": ["Every transition is moved up by 1.13 eV, which makes the least direct gap 1.35 eV, as in HSE06. The band gap in HSE06 is 1.10 eV, and without a phonon or the flip of a spin nothing is absorbed between the two.", "The transition across r²SCAN's least direct gap, at Γ, is forbidden or nearly so: its Kane energy 2|p|²/m is under 0.01 eV. The first transition at that point whose mean Kane energy is 1 eV or more lies 0.53 eV higher.", "Direct absorption that is under 1 per μm, but can still matter in a thick piece, begins at the least direct gap of 1.35 eV.", "Up to 8 eV, the mean ε₂, smoothed by 0.1 eV, has peaks of 16 at 2.1 eV and 2.7 at 6.2 eV.", "Light of 589 nm lies above the direct gap, so the index there is the real part of a complex one, which we haven't tested and which can change fast with the wavelength. The index doesn't rise from 656 nm to 486, where it is 3.77 and 0.16, so it has no Abbe number.", "Sunlight (AM1.5G) offers 44.3 mA/cm² above the band gap of 1.10 eV, of which a film 500 nm thick on a mirror, with no reflection at its front, absorbs 14.9 by direct transitions. With only the radiative loss of a perfect absorber with that gap, a film's efficiency would be 10.6%. That is as uncertain as the absorption near the edge.", "The shift exceeds the gap that it corrects, so the strength of the absorption near the edge is uncertain. Where that absorption is strong, the index is uncertain too, even at long wavelengths. In a magnet one shift for all transitions is crude, and those within an ion's own shell, which colour many such crystals, are missing. If p, d or f levels of Tl form a band edge, spin–orbit coupling mixes them, which can brighten a weak or forbidden transition, though not one that parity forbids. r²SCAN misplaces the f levels of Ce, so the transitions from or to them are unreliable.", "The remaining notes are on the crystal's structure and ground state.", "In r²SCAN, a gap as narrow as this crystal's is often half the real one, or less."]}, "run_times": {"this_property": ["HSE06 single point (8 atoms, 4×4×4 k-mesh, spin-polarised): 40 s on 16 vCPUs (Intel Xeon).", "r²SCAN single point with independent-particle optics, 2 runs (8 atoms, 6×6×6 k-mesh, spin-polarised): 22 s (1 k-point for the optics, 23 empty bands) and 1.9 min (47 empty bands, k·p interpolation between the k-points) on 4 vCPUs (Intel Xeon).", "Together these used 20 vCPU-minutes."]}}